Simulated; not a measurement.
{"material": "amorphous SiO₂/largely crystalline HfO₂ with an oxide layer of 75% Pa and 25% In", "family": "dipole layers between amorphous silica and largely crystalline hafnia", "design": {"dopant": "In", "codopant": "Pa", "share": 75}, "added_cations_1e14_per_cm2": {"In": 1.81, "Pa": 5.44}, "method": "Learned potentials made this structure. NEP89 quenched the two films, and PET-MAD relaxed them, and then, with every mass set to 25 u, melted the middle of the stack at 5000 K, held it at 3200 K for 4.5 ps, cooled it to 1400 K in 9 ps and then to 100 K, and relaxed it. r²SCAN at 500 eV (PAW, Γ point, dipole correction) then relaxed it for up to 12 steps, towards 0.12 eV/Å. Atoms tagged 0 stayed where the potentials put them, and those tagged 2 moved as one body. The undoped stacks' and crystalline oxides' values were calculated beforehand in the DFT code, with the same PAW files. A threshold shift is the vacuum step of a blank, which is the same stack with a layer of HfO₂, less this stack's.", "check_against_measurements": "This method missed its check: for six elements, differences between mean shifts were 0.32 V off, where 0.25 was allowed and predicting no change gives 0.44. That supports a large change's direction, and not its size. The other quantities are unchecked. No measured shift was compared for In. No measured shift was compared for Pa.", "limits": "There is no silicon channel, gate metal or fixed charge, and the layer was put at the interface by hand. The potentials have no explicit long-range electrostatics. PET-MAD's energies favour large dipoles more than r²SCAN's do, so it probably exaggerates differences between layers. The slab's free faces can set its gap. The melt's height is fixed by an assumed volume for each oxide, which the added thickness mostly repeats.", "note": "This is one small glass. Its step scatters from glass to glass by 0.6 to 1.2 V, depending on the layer, so only the mean of many is a prediction. A state's shares are as the DFT code divides it among the atoms, and another division would give other shares.", "zero_of_the_shifts": "The blank only adds HfO₂ to HfO₂, which should shift nothing, yet its vacuum step lies 0.26 ± 0.05 V from that of the stack with no layer, for an unknown cause. So the zero of these shifts is unsure by about that much, and those from the blank were mostly more negative than the measured ones. This layer's mean shift is negative from the blank and positive from the stack with no layer, so the calculation doesn't show which way it moves a threshold.", "threshold_shift_of_all_cells_V": {"mean": -0.176, "standard_error": 0.06, "cells": 127, "mean_from_the_stack_with_no_layer": 0.085}, "r2SCAN": {"vacuum_step_hafnia_less_silica_eV": -1.977, "slab_gap_eV": 2.828, "highest_filled_state_shares": {"O": 0.82, "Si": 0.01, "Hf": 0.01, "Pa": 0.16, "In": 0.0}, "lowest_empty_state_shares": {"O": 0.1, "Si": 0.0, "Hf": 0.01, "Pa": 0.89, "In": 0.0}, "threshold_shift_V": 0.563, "largest_force_left_eV_per_angstrom": 0.078, "dopants": {"In": {"effective_coordination_number": 4.45, "oxygen_bond_angstrom": 2.103, "share_of_its_oxygens_on_Si": 0.56, "share_of_its_oxygens_on_Hf": 0.44}, "Pa": {"effective_coordination_number": 5.04, "oxygen_bond_angstrom": 2.151, "share_of_its_oxygens_on_Si": 0.36, "share_of_its_oxygens_on_Hf": 0.57}}, "Si_O_Si_bridges": 40, "oxygens_on_one_Si": 16, "O_O_bonds": 0}, "structure_from_the_learned_potentials": {"cell_angstrom": [10.5, 10.5, 30.0], "elements": "O O O O O Si Si O Si Si Si O Si Si O O O Si O Si Si O O Si Si Si O O O O O Si O O O O O O O O Si O O O Si O O O O O O O O Si O O O Si Si O Si Si Si O Si O Si O O O O O Hf O O O Hf O Hf O O O O O O O Hf O O O Hf Hf O O O O Hf O O O O O O Hf Hf O Hf O Hf O O Hf O O Hf Hf O O Hf O Hf O Hf O Hf O Hf O O Hf O Hf O O Hf O O O O O O O Hf Hf O O Pa Pa O O O O In O O O O In O Pa Pa O O O Pa Pa O O O O", "tags": "10101100000011110010110100110001001100111010000101011100101101001011011021122222121211221221222121211111111222211122211221121112221212122121121111111111111111111111111111", "positions_angstrom": [[10.274, 9.017, 11.13], [6.463, 9.793, 5.423], [3.193, 4.799, 18.559], [7.145, 3.904, 5.804], [10.446, 7.631, 16.299], [8.912, 1.89, 8.606], [5.062, 9.721, 6.261], [4.737, 3.018, 6.347], [2.286, 0.317, 6.341], [1.471, 7.931, 7.61], [6.609, 5.971, 8.696], [3.157, 4.156, 8.077], [2.328, 0.194, 13.99], [1.667, 5.199, 11.673], [1.011, 6.691, 11.612], [4.442, 2.632, 11.599], [5.326, 6.929, 8.322], [5.747, 4.28, 6.539], [10.413, 3.201, 16.708], [3.699, 2.698, 7.537], [1.052, 8.111, 10.768], [2.381, 2.497, 10.001], [3.79, 0.089, 5.705], [7.829, 5.852, 11.356], [8.681, 3.822, 6.372], [6.807, 9.943, 8.69], [1.182, 7.907, 9.19], [3.553, 10.12, 13.111], [4.597, 8.189, 6.152], [6.177, 4.528, 8.09], [0.676, 4.201, 8.716], [3.885, 1.862, 10.279], [8.748, 3.639, 7.992], [8.982, 10.395, 5.484], [2.693, 5.081, 10.431], [6.599, 5.79, 10.29], [1.889, 9.407, 7.052], [8.011, 6.479, 7.976], [9.041, 5.277, 10.371], [7.572, 0.982, 8.848], [2.181, 3.986, 9.334], [4.516, 2.015, 8.756], [2.203, 4.928, 13.169], [9.978, 0.842, 7.7], [9.97, 1.032, 6.084], [5.452, 10.163, 7.8], [8.366, 7.775, 5.661], [9.505, 2.479, 10.004], [2.732, 6.909, 7.358], [1.559, 5.536, 16.106], [0.962, 0.732, 5.477], [3.349, 3.318, 15.98], [0.862, 10.145, 13.668], [3.742, 9.54, 11.626], [9.45, 2.54, 5.725], [2.49, 1.681, 7.214], [8.964, 4.938, 18.085], [7.912, 9.303, 6.002], [6.531, 8.654, 11.565], [6.77, 9.213, 10.066], [9.066, 6.73, 6.716], [9.091, 4.186, 16.656], [4.341, 6.862, 7.012], [4.889, 5.607, 6.107], [5.637, 8.027, 16.25], [9.337, 5.275, 6.034], [10.058, 4.042, 10.015], [2.024, 7.801, 14.683], [0.046, 7.358, 7.046], [5.294, 4.595, 14.102], [0.509, 4.099, 11.359], [7.828, 9.237, 7.636], [9.559, 9.387, 23.037], [0.785, 3.953, 19.396], [6.601, 1.128, 19.564], [0.172, 0.638, 22.757], [6.89, 7.637, 24.128], [5.739, 2.387, 24.567], [4.3, 2.386, 23.047], [2.931, 9.379, 24.51], [9.404, 9.209, 20.975], [0.487, 5.888, 24.573], [2.742, 10.336, 15.547], [5.74, 5.891, 24.567], [1.738, 7.771, 18.662], [0.3, 10.134, 16.863], [6.891, 4.138, 24.133], [2.93, 5.882, 24.521], [4.177, 9.521, 20.915], [0.172, 4.136, 22.76], [9.556, 2.388, 23.04], [2.541, 4.368, 20.48], [2.894, 0.636, 22.562], [5.419, 4.136, 22.751], [2.931, 2.378, 24.526], [1.589, 6.257, 20.699], [9.558, 5.888, 23.036], [3.333, 10.284, 18.668], [0.487, 2.385, 24.577], [9.792, 7.492, 13.472], [9.223, 2.414, 20.993], [4.112, 7.586, 16.658], [6.827, 6.023, 19.813], [6.944, 2.08, 17.66], [0.266, 7.726, 20.193], [0.596, 0.881, 19.757], [6.756, 0.235, 14.576], [5.421, 7.634, 22.742], [4.302, 5.884, 23.046], [2.897, 7.624, 22.561], [8.178, 2.391, 24.505], [7.818, 7.601, 20.47], [8.754, 2.38, 18.623], [9.228, 5.217, 15.378], [1.639, 7.633, 24.146], [1.638, 4.132, 24.153], [8.147, 4.137, 22.548], [3.19, 2.423, 20.642], [1.892, 3.937, 17.233], [8.147, 0.642, 22.548], [6.888, 0.638, 24.13], [8.555, 0.853, 13.656], [3.162, 7.691, 20.436], [8.178, 9.388, 24.498], [2.445, 0.487, 20.368], [9.126, 7.734, 18.893], [8.377, 0.613, 20.359], [2.895, 4.125, 22.569], [0.488, 9.385, 24.574], [4.304, 9.384, 23.039], [1.619, 9.086, 20.801], [1.64, 0.634, 24.148], [5.32, 1.642, 14.559], [0.175, 7.638, 22.752], [9.391, 4.145, 19.873], [5.739, 9.387, 24.56], [8.179, 5.891, 24.5], [4.094, 5.77, 20.853], [8.149, 7.635, 22.545], [9.443, 6.037, 20.865], [1.914, 1.95, 17.712], [5.417, 0.638, 22.745], [10.496, 1.314, 17.942], [5.37, 9.898, 19.056], [6.408, 8.751, 17.565], [7.652, 3.519, 16.227], [3.97, 3.184, 13.704], [2.021, 8.412, 16.641], [6.44, 6.573, 16.175], [2.367, 1.802, 13.819], [8.352, 9.08, 14.973], [7.695, 0.689, 16.343], [7.165, 5.152, 14.679], [5.348, 0.84, 17.487], [5.832, 3.811, 18.212], [6.886, 9.305, 20.346], [3.989, 0.263, 10.586], [3.599, 1.318, 16.684], [4.712, 7.69, 19.145], [5.291, 5.722, 18.46], [8.829, 8.99, 16.97], [4.935, 8.428, 11.64], [7.828, 5.071, 12.736], [5.67, 9.105, 15.082], [0.514, 6.296, 14.458], [9.384, 9.628, 13.002], [7.643, 7.471, 11.763], [2.4, 8.807, 11.233], [6.961, 9.769, 12.639], [8.942, 10.381, 18.564]]}, "structure_after_r2SCAN": {"cell_angstrom": [10.5, 10.5, 30.0], "elements": "O O O O O Si Si O Si Si Si O Si Si O O O Si O Si Si O O Si Si Si O O O O O Si O O O O O O O O Si O O O Si O O O O O O O O Si O O O Si Si O Si Si Si O Si O Si O O O O O Hf O O O Hf O Hf O O O O O O O Hf O O O Hf Hf O O O O Hf O O O O O O Hf Hf O Hf O Hf O O Hf O O Hf Hf O O Hf O Hf O Hf O Hf O Hf O O Hf O Hf O O Hf O O O O O O O Hf Hf O O Pa Pa O O O O In O O O O In O Pa Pa O O O Pa Pa O O O O", "tags": "10101100000011110010110100110001001100111010000101011100101101001011011021122222121211221221222121211111111222211122211221121112221212122121121111111111111111111111111111", "positions_angstrom": [[10.472, 9.248, 11.108], [6.463, 9.793, 5.423], [3.436, 5.123, 18.484], [7.145, 3.904, 5.804], [10.703, 8.097, 16.262], [8.913, 1.904, 8.595], [5.062, 9.721, 6.261], [4.737, 3.018, 6.347], [2.286, 0.317, 6.341], [1.471, 7.931, 7.61], [6.609, 5.971, 8.696], [3.157, 4.156, 8.077], [2.479, 0.527, 13.94], [1.625, 5.296, 11.646], [0.926, 6.776, 11.599], [4.566, 2.712, 11.524], [5.326, 6.929, 8.322], [5.747, 4.28, 6.539], [10.67, 3.637, 16.617], [3.699, 2.698, 7.537], [1.145, 8.197, 10.768], [2.416, 2.548, 10.048], [3.79, 0.089, 5.705], [7.904, 5.914, 11.321], [8.681, 3.822, 6.372], [6.807, 9.943, 8.69], [1.235, 7.959, 9.199], [3.613, 10.293, 13.082], [4.597, 8.189, 6.152], [6.177, 4.528, 8.09], [0.676, 4.201, 8.716], [3.922, 1.893, 10.274], [8.748, 3.639, 7.992], [8.982, 10.395, 5.484], [2.65, 5.168, 10.403], [6.634, 5.815, 10.299], [1.889, 9.407, 7.052], [8.011, 6.479, 7.976], [9.076, 5.311, 10.313], [7.582, 0.984, 8.861], [2.186, 4.015, 9.337], [4.516, 2.015, 8.756], [2.254, 5.135, 13.124], [9.978, 0.842, 7.7], [9.97, 1.032, 6.084], [5.452, 10.163, 7.8], [8.366, 7.775, 5.661], [9.523, 2.493, 9.993], [2.732, 6.909, 7.358], [1.774, 6.002, 16.092], [0.962, 0.732, 5.477], [3.543, 3.715, 15.827], [0.971, 10.59, 13.644], [3.836, 9.589, 11.66], [9.45, 2.54, 5.725], [2.49, 1.681, 7.214], [9.227, 5.341, 18.02], [7.912, 9.303, 6.002], [6.683, 8.751, 11.6], [6.775, 9.208, 10.058], [9.066, 6.73, 6.716], [9.338, 4.612, 16.583], [4.341, 6.862, 7.012], [4.889, 5.607, 6.107], [5.836, 8.378, 16.173], [9.337, 5.275, 6.034], [10.072, 4.056, 10.004], [2.218, 8.212, 14.667], [0.046, 7.358, 7.046], [5.453, 4.942, 13.977], [0.513, 4.143, 11.363], [7.828, 9.237, 7.636], [9.743, 9.74, 22.946], [0.98, 4.284, 19.358], [6.825, 1.483, 19.463], [0.356, 0.99, 22.667], [7.075, 7.99, 24.037], [5.923, 2.74, 24.477], [4.484, 2.738, 22.957], [3.115, 9.732, 24.419], [9.598, 9.56, 20.886], [0.671, 6.241, 24.482], [2.912, 10.73, 15.502], [5.924, 6.244, 24.477], [1.99, 8.09, 18.626], [0.551, 10.551, 16.866], [7.076, 4.491, 24.042], [3.114, 6.235, 24.43], [4.387, 9.878, 20.814], [0.357, 4.489, 22.67], [9.741, 2.741, 22.949], [2.738, 4.704, 20.393], [3.078, 0.989, 22.472], [5.604, 4.488, 22.661], [3.115, 2.731, 24.436], [1.8, 6.592, 20.642], [9.742, 6.241, 22.945], [3.528, 10.593, 18.564], [0.672, 2.738, 24.486], [10.048, 7.972, 13.493], [9.402, 2.757, 20.899], [4.298, 8.09, 16.644], [7.076, 6.335, 19.73], [7.166, 2.457, 17.588], [0.492, 8.069, 20.118], [0.856, 1.286, 19.704], [6.96, 0.583, 14.501], [5.605, 7.987, 22.651], [4.486, 6.236, 22.956], [3.081, 7.976, 22.471], [8.362, 2.744, 24.414], [8.034, 7.959, 20.366], [8.978, 2.805, 18.51], [9.436, 5.68, 15.328], [1.824, 7.986, 24.056], [1.822, 4.485, 24.062], [8.331, 4.49, 22.458], [3.45, 2.768, 20.58], [2.15, 4.348, 17.103], [8.331, 0.994, 22.457], [7.072, 0.991, 24.04], [8.659, 1.232, 13.518], [3.376, 8.044, 20.344], [8.363, 9.741, 24.407], [2.682, 0.836, 20.29], [9.349, 8.142, 18.798], [8.569, 0.946, 20.297], [3.079, 4.478, 22.478], [0.673, 9.738, 24.484], [4.488, 9.737, 22.948], [1.825, 9.446, 20.726], [1.824, 0.986, 24.058], [5.485, 1.97, 14.511], [0.359, 7.991, 22.662], [9.577, 4.508, 19.804], [5.924, 9.74, 24.47], [8.363, 6.244, 24.409], [4.312, 6.115, 20.738], [8.334, 7.988, 22.455], [9.644, 6.418, 20.778], [2.181, 2.362, 17.635], [5.602, 0.99, 22.655], [10.76, 1.759, 17.912], [5.587, 10.235, 18.947], [6.674, 9.105, 17.449], [7.916, 3.9, 16.15], [4.17, 3.517, 13.547], [2.222, 8.863, 16.629], [6.526, 6.865, 16.131], [2.617, 2.127, 13.72], [8.592, 9.512, 14.928], [7.886, 1.069, 16.262], [7.334, 5.454, 14.644], [5.553, 1.199, 17.414], [6.06, 4.173, 18.099], [7.096, 9.662, 20.243], [4.003, 0.287, 10.579], [3.844, 1.731, 16.551], [4.987, 8.03, 19.103], [5.505, 6.061, 18.43], [9.068, 9.436, 16.91], [5.094, 8.567, 11.82], [7.997, 5.162, 12.721], [5.908, 9.409, 14.965], [0.758, 6.717, 14.414], [9.562, 10.035, 12.895], [7.746, 7.525, 11.739], [2.574, 8.697, 11.289], [7.231, 9.92, 12.569], [9.179, 10.82, 18.484]]}, "run_times": ["melt and quench of 2 cells with the learned potential PET-MAD, 64 runs (170 atoms): 4,447 to 6,312 s each on 4 vCPUs (AMD EPYC).", "r²SCAN relaxation, 128 runs (170 atoms): 335 to 3,341 s each on 16 vCPUs (AMD EPYC, Intel Xeon).", "HSE06 single point, 4 runs (170 atoms): 583 to 734 s each on 16 vCPUs (AMD EPYC)."]}